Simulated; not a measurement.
{"formula": "MnNi5Zn2", "space_group": "I4/mmm", "property": "magnetocrystalline anisotropy and orbital moments", "method": {"name": "r²SCAN with spin–orbit coupling, in the projected form, by second variation, summed by tetrahedra", "program": "dft", "known_error": "On 20 ferromagnetic metals in our tests, given their measured structures and orders, it had the measured easy direction for 16 and the anisotropy constant within a factor of two for 10, but another order can reverse its sign. r²SCAN has no unique form for spins that can tilt. On 60 random magnets with small cells, in the DFT code but with smearing, older PAW data and coarser k-meshes, the spin–orbit part in its multicollinear form, which we trust less, differed from the projected form's by a median of 21%, and had the other sign for 6. In the projected form, second variation came within 10% of self-consistent runs for 56 of the 58 of those that had both."}, "notes": ["The anisotropy is for 0 K, and includes the dipolar energy. We haven't tested the orbital moments against measurements.", "The remaining notes are on the crystal's structure and ground state.", "r²SCAN can give a metal moments that are too large, or that the real one lacks, and can choose the wrong order."], "values": {"anisotropy_constant_MJ_per_m3": 0.0008, "anisotropy_energy_meV_per_magnetic_atom": 0.0002, "easy_axis": "c", "direction_is_clear_of_the_k_point_error": false, "orbital_moments_μB": {"spins along c": {"Mn": 0.016, "Ni1": 0.041, "Ni2": 0.03}, "spins along a": {"Mn": 0.015, "Ni1": 0.047, "Ni2": 0.026}}}, "structure": {"cell": {"a": 3.654, "c": 13.666}, "sites": [["Mn", "2a", 0, 0, 0], ["Ni", "2b", 0, 0, 0.5], ["Ni", "8g", 0, 0.5, 0.1242], ["Zn", "4e", 0, 0, 0.2498]], "relaxed_in": "r²SCAN", "starting_structure": "a calculated one from the Alexandria database"}, "ground_state": {"method": "r²SCAN", "program": "dft", "energy_above_hull_meV_per_atom": 38, "magnetic_order": "antiferromagnetic"}, "notes_on_the_results": {"notes": ["In the calculated order, spins are parallel out to 5.78 Å, and opposed in all of the Mn–Ni1 pairs at 6.83 Å and in 2/3 of the Mn–Mn pairs at 7.31 Å. That leaves out the Ni atoms with smaller moments. An element's sites are numbered as they come in the structure. The real crystal's pattern can be another.", "Spin–orbit coupling is added to the collinear state by second variation. In r²SCAN the spin moments within atomic spheres are Mn ±3.56, Ni1 ±0.81, Ni2 ±0.49 μB. The magnetic atoms are taken to be those of Mn and Ni1.", "The easy axis comes out as c. Spins at right angles to it, along a, cost 0.0002 meV per magnetic atom more, so K = 0.0008 MJ/m³, to within about 0.0310 from the k-points and how they are summed. K is too near its error, so which direction is easier isn't settled.", "In meV per magnetic atom, the energy along a less that along c is made of +0.103 from spin–orbit coupling in second variation with smearing, +0.008 from removing the smearing and −0.110 from the dipolar fields between the atoms (without a sample's shape). Half the change in each element's spin–orbit energy is Mn −0.011, Ni +0.103, Zn +0.008. That splits what two elements cause together equally between them, and would add up to the first part if second order were exact.", "Orbital moments are means over a site's atoms, projected on orthogonalised (Löwdin) atomic orbitals, in second variation, and positive where parallel to the atom's spin.", "The dipolar part is summed over the spin density of the run without spin–orbit coupling. It leaves out each atom's field on itself, taking an atom to be all the points that lie nearest to it.", "In its projected form, r²SCAN sees the spin density only along the direction that is being tested, so a tilt of the spins away from that direction has no exchange field.", "The finest k-mesh has 1,600 points. The directions' energies are summed on it by tetrahedra, which have no smearing but converge more slowly with the k-mesh. The density, the spin and orbital moments and the elements' shares have a Gaussian smearing of 0.1 eV. The PAW data and the cutoff, of 528 eV, are the defaults of the DFT code."]}, "run_times": {"this_property": ["r²SCAN single point (16 atoms, 200 k-points, spin-polarised): 23 s on 4 vCPUs (Intel Xeon).", "NumPy and SciPy, dipolar sum over the spin density: 8 s on 4 vCPUs (Intel Xeon).", "r²SCAN single point with force-theorem magnetic anisotropy, continued from the converged state (16 atoms, 200 k-points, 1,600-point k-mesh for the non-self-consistent bands, spin-polarised): 8.2 min on 4 vCPUs (Intel Xeon).", "Together these used 35 vCPU-minutes."]}}